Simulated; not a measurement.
{"formula": "Fr2NaSbCl6", "space_group": "Fm-3m", "property": "spin–orbit splittings at the band edges", "method": {"name": "r²SCAN with spin–orbit coupling", "program": "dft", "known_error": "In our tests on 11 semiconductors with no atom heavier than tellurium, r²SCAN's split-off energies were typically 5% under the measured ones (in Carrier and Wei, arXiv:cond-mat/0403409), while its gaps are usually too narrow, and its spin splittings have had only one test against measurement (Sakano et al., arXiv:1205.3005)."}, "notes": ["The bands, and so the gap, were made self-consistent with spin–orbit coupling, with no atom moved.", "The crystal has an inversion, which with time reversal keeps every level twofold, so no band's spins are split.", "The remaining notes are on the crystal's structure and ground state.", "Nearly all the compounds of Fr from which the hull is built are copies of like elements' compounds, so a missing competing phase is likelier than usual.", "The gap of a halide in r²SCAN+rVV10 is typically 25 to 35% too narrow, by our tests."], "values": {"r²SCAN_gap_without_the_coupling_eV": 3.38, "r²SCAN_gap_with_the_coupling_eV": 3.28, "valence_top_at": "W", "conduction_bottom_at": "L", "valence_spin_splitting_meV": 0, "valence_spin_splitting_coefficient_α_eV_Å": 0, "conduction_spin_splitting_meV": 0, "conduction_spin_splitting_coefficient_α_eV_Å": 0}, "structure": {"cell": {"a": 10.735}, "sites": [["Fr", "8c", 0.25, 0.25, 0.25], ["Na", "4a", 0, 0, 0], ["Sb", "4b", 0.5, 0.5, 0.5], ["Cl", "24e", 0.2536, 0, 0]], "relaxed_in": "r²SCAN+rVV10", "starting_structure": "a guess, made by putting other elements into another crystal's structure, with its cell estimated from like compounds, by learned potentials and a fit to DFT's volumes"}, "ground_state": {"method": "r²SCAN+rVV10", "program": "dft", "energy_above_hull_meV_per_atom": 0, "magnetic_order": "none"}, "notes_on_the_results": {"notes": ["Without the coupling, the conduction edge at L has three levels within 978 meV. With it, the second pair of levels there lies 944 meV higher than the first, and the third 1.26 eV higher. The closest fit to one threefold level has a split-off energy of 584 meV. That doesn't count as a value, since levels so far apart may be unrelated, and fit by chance.", "Without the coupling, the valence edge isn't a threefold level that lies clear of the other bands, so it gets no split-off energy."]}, "run_times": {"this_property": ["r²SCAN single point, 2 runs (10 atoms): 9 s (3×3×3 k-mesh) and 10 s (5×5×5 k-mesh) on 4 vCPUs (Intel Xeon).", "r²SCAN single point with band energies, 2 runs (10 atoms, 3×3×3 k-mesh): 13 s (bands at 13 k-points) and 16 s (bands at 22 k-points) on 4 vCPUs (Intel Xeon).", "r²SCAN+SOC single point with band energies (10 atoms, 3×3×3 k-mesh, with a search for the band edges over many further k-points): 87 s on 16 vCPUs (Intel Xeon).", "Together these used 26 vCPU-minutes."]}}